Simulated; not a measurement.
{"formula": "Sr2FeO3Br", "space_group": "P4/nmm", "property": "core-level binding energy in X-ray photoemission", "of": {"line": "Sr 3d5/2"}, "method": {"name": "r²SCAN+U (U = 2.5 eV on Fe) without the valence electrons' spin–orbit coupling, with a core electron taken out of one atom in a supercell of 112 atoms, and the valence electrons relaxed (ΔSCF)", "program": "dft", "known_error": "We have set no line with a U against a measurement. Without one, r²SCAN's own energies in crystals with a gap were usually too high, by up to 1.3 eV for a 1s line and 3.8 for others."}, "notes": ["The spins were started in the crystal's antiferromagnetic order.", "Counted from the valence band's top, an energy tells as much of that top as of the atom's charge, and a spectrum that is counted from the Fermi level would lie higher.", "The sites of Sr are numbered as the structure lists them, and a value without a site is the mean over its atoms.", "The energies are the calculation's own, with no measured line to set their scale. In the supercell, the DFT code's search for a lower state of the electrons was off. Satellites, vibrations and surfaces are left out.", "The remaining notes are on the crystal's structure and ground state.", "In our tests on oxides, the gap in r²SCAN with a U missed measured ones by 0.5 eV on average, and was about as often too wide as too narrow.", "r²SCAN+U+rVV10 can choose the wrong magnetic order, or give one to a crystal that really has none."], "values": {"binding_energy_from_the_valence_band_top_eV": 132.1, "binding_energy_from_the_valence_band_top_by_site_eV": {"Sr1": 132.14, "Sr2": 132.06}, "counted_from": "the valence band's top"}, "structure": {"origin_choice": 2, "cell": {"a": 3.929, "c": 15.15}, "sites": [["Sr", "2c", 0.25, 0.25, 0.0905], ["Sr", "2c", 0.25, 0.25, 0.3234], ["Fe", "2c", 0.25, 0.25, 0.8048], ["O", "2c", 0.25, 0.25, 0.9299], ["O", "4f", 0.75, 0.25, 0.2168], ["Br", "2c", 0.25, 0.25, 0.5848]], "relaxed_in": "r²SCAN+U+rVV10 (U = 2.5 eV on Fe)", "starting_structure": "a measured one from the Crystallography Open Database"}, "ground_state": {"method": "r²SCAN+U+rVV10", "program": "dft", "energy_above_hull_meV_per_atom": 0, "magnetic_order": "antiferromagnetic"}, "notes_on_the_results": {"notes": ["The same calculation in plain r²SCAN gives a mean of 132.50 eV.", "The hole leaves the supercell charged. The DFT code adds 0.33 eV for its periodic images, with the electrons' permittivity of 4.3 to 5.0 that it gives in PBEsol+U."]}, "run_times": {"this_property": ["r²SCAN+U single point (28 atoms, 16 k-points, spin-polarised): 23 s on 4 vCPUs (AMD EPYC).", "PBEsol+U DFPT permittivity and Born charges with their ground state (28 atoms, 36 k-points, further k-points of its own for the field's response, spin-polarised): 82 s on 16 vCPUs (AMD EPYC).", "pydefect, image-charge correction: 2 s on 4 vCPUs (Intel Xeon).", "r²SCAN+U ΔSCF core-level binding energy from a ground state and a core-hole run, 2 runs (112 atoms, 4 k-points, spin-polarised): 5.0 to 5.4 min each on 16 vCPUs (AMD EPYC).", "r²SCAN+U+rVV10 single point (28 atoms, 16 k-points, spin-polarised): 24 s on 4 vCPUs (AMD EPYC).", "r²SCAN single point (28 atoms, 16 k-points, spin-polarised): 20 s on 4 vCPUs (AMD EPYC).", "r²SCAN ΔSCF core-level binding energy from a ground state and a core-hole run, 2 runs (112 atoms, 4 k-points, spin-polarised): 5.1 to 5.9 min each on 16 vCPUs (AMD EPYC).", "Together these used 6.1 vCPU-hours."]}}